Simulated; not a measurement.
{"material": "amorphous Hf₂Y₂O₇ on InGaAs₂", "family": "amorphous insulators on silicon, germanium and other cubic channels", "design": {"channel": "InGaAs2", "host": "Hf", "guest": "Y", "share": 0.5, "nitrogen": 0}, "what": "one periodic stack of amorphous Hf₂Y₂O₇ and InGaAs₂(001), with two interfaces", "formula": "Ga24Hf24In24Y24As40O96", "method": "A stack is periodic, with two abrupt interfaces on InGaAs₂(001), and has no native oxide, interlayer, hydrogen or fixed charge. Both of the channel's faces end in Ga and In. The insulator has just enough extra anions to take the electrons of the faces' cut bonds. The channel is an unstrained, ordered cell of eight atoms, and not a random alloy. The insulator was melted and quenched between the faces by the learned potential PET-MAD, with every mass set to 25 u, under restraints that keep the channel whole, its back bonds free of anions, the anions apart and the film unpolarised. Then r²SCAN relaxed it for up to about eight steps at one k-point, with the channel's inner planes held, and lined up the two sides by the potentials at their atoms. The insulator's edges are medians over 6 cells of the glass alone, which PET-MAD quenched and r²SCAN relaxed. They are from PBE0 with 1/ε∞ of exact exchange, in one snapshot of PET-MAD's zero-point and 300 K vibrations. The channel's edges are HSE06's at r²SCAN's lattice, with the valence edge raised as spin–orbit coupling raises r²SCAN's. The code is our DFT code, but for the channel's lattice and spin–orbit shift and the glass's ε∞, which are VASP's.", "check_against_measurements": {"summary": "This method failed its check, against internal photoemission from one group on 12 channels and photoemission from seven groups on silicon. Between channels, a change in the insulator's conduction edge over the channel's valence edge was 0.68 eV off (root mean square), where 0.5 was allowed and predicting no change gives 0.70. A change of insulator was 0.69 eV off for electrons, against 0.64, and 0.87 for holes, against 0.92. Without silica, both were about twice as far off as predicting no change. Against internal photoemission, the conduction edges of insulators other than silica lay 0.5 eV too low on silicon, on average, and 0.5 eV too high on germanium. Barriers for holes were 0.7 eV too high on average, and Al₂O₃'s and HfO₂'s on silicon 0.9 to 2.3 eV too high. Nine of the alloy channels weren't compared, SiGe among them. The channel's gap, which the barrier for electrons subtracts, is unchecked, as are the density, the permittivity and the bonds.", "properties": {}}, "caveats": ["The potential feels no long-range field, and it sets where the ions near the interface end up, and so the interface's dipole. Melting eight pairs again in r²SCAN moved their mean barriers by up to 0.7 eV, and the standard errors leave that out.", "A stack has a gap if r²SCAN gives it over 0.3 eV at its one k-point. The others are averaged in, and the mean is unsound if they are the majority.", "By our own rule, a cell is partly crystallised if its cations' strongest Bragg peak is over half a perfect crystal's. Glassy ones have 0.15 to 0.4 of it, and some lie between.", "The hybrid's gaps of these glasses can miss those of real films by about 2 eV either way. Silica's is 9.9 eV against a measured 8.9 (Afanas'ev and Stesmans, 2000)."], "against_photoemission": "This very pair wasn't compared. In the check's HfO₂ on InGaAs₂, the insulator's conduction edge over the channel's valence edge is within 0.1 eV of one group's measured value, and the barrier for holes is 0.55 eV above what follows from that group's gap of the insulator. This design may miss by another amount.", "this_stack": {"electron_barrier_ev": 2.818, "hole_barrier_ev": 2.845, "r2scan_gap_at_one_k_point_ev": 1.515}, "mean_of_all_stacks": {"electron_barrier_ev": 2.88, "hole_barrier_ev": 2.784, "percent_with_a_gap": 100.0}, "partly_crystallised": false, "strongest_bragg_peak_of_the_cations": 0.289, "mean_atom_of_the_channel_faces": {"bonds_to_insulator_anions": 2.125, "bonds_to_insulator_cations": 0.062, "bonds_along_the_face": 0.0, "share_with_under_four_bonds": 0.0}, "largest_force_left_ev_angstrom": 0.114, "quench_ps": 13.8, "structure_from_learned_potential": {"lattice_angstrom": [[11.782, 0.0, 0.0], [0.0, 11.782, 0.0], [0.0, 0.0, 31.091]], "sites_fractional": [["Ga", 0.0099, 0.0285, 0.4709], ["In", 0.2352, 0.1974, 0.4762], ["Ga", 0.0288, 0.4577, 0.4845], ["In", 0.3085, 0.8112, 0.4724], ["Ga", 0.5079, 0.0186, 0.478], ["In", 0.7775, 0.2759, 0.4829], ["Ga", 0.5143, 0.5246, 0.4654], ["In", 0.7412, 0.7109, 0.473], ["As", 0.1283, 0.3553, 0.4278], ["As", 0.3903, 0.1196, 0.4256], ["As", 0.1158, 0.8759, 0.4288], ["As", 0.3885, 0.6451, 0.4239], ["As", 0.622, 0.3722, 0.4284], ["As", 0.8835, 0.1411, 0.4269], ["As", 0.628, 0.8764, 0.4302], ["As", 0.9069, 0.6104, 0.4331], ["Ga", 0.0025, 0.2535, 0.3778], ["In", 0.247, 0.9969, 0.3785], ["Ga", 0.0018, 0.7474, 0.3814], ["In", 0.2504, 0.5019, 0.3807], ["Ga", 0.5048, 0.2537, 0.3794], ["In", 0.7537, 0.0013, 0.3801], ["Ga", 0.5106, 0.762, 0.3779], ["In", 0.7574, 0.5031, 0.3813], ["As", 0.1151, 0.125, 0.3316], ["As", 0.385, 0.375, 0.3316], ["As", 0.1151, 0.625, 0.3316], ["As", 0.385, 0.875, 0.3316], ["As", 0.6151, 0.125, 0.3316], ["As", 0.885, 0.375, 0.3316], ["As", 0.6151, 0.625, 0.3316], ["As", 0.885, 0.875, 0.3316], ["Ga", 0.0, 0.0, 0.2842], ["In", 0.25, 0.25, 0.2842], ["Ga", 0.0, 0.5, 0.2842], ["In", 0.25, 0.75, 0.2842], ["Ga", 0.5, 0.0, 0.2842], ["In", 0.75, 0.25, 0.2842], ["Ga", 0.5, 0.5, 0.2842], ["In", 0.75, 0.75, 0.2842], ["As", 0.1151, 0.375, 0.2368], ["As", 0.385, 0.125, 0.2368], ["As", 0.1151, 0.875, 0.2368], ["As", 0.385, 0.625, 0.2368], ["As", 0.6151, 0.375, 0.2368], ["As", 0.885, 0.125, 0.2368], ["As", 0.6151, 0.875, 0.2368], ["As", 0.885, 0.625, 0.2368], ["Ga", 0.0, 0.25, 0.1895], ["In", 0.25, 0.0, 0.1895], ["Ga", 0.0, 0.75, 0.1895], ["In", 0.25, 0.5, 0.1895], ["Ga", 0.5, 0.25, 0.1895], ["In", 0.75, 0.0, 0.1895], ["Ga", 0.5, 0.75, 0.1895], ["In", 0.75, 0.5, 0.1895], ["As", 0.1151, 0.125, 0.1421], ["As", 0.385, 0.375, 0.1421], ["As", 0.1151, 0.625, 0.1421], ["As", 0.385, 0.875, 0.1421], ["As", 0.6151, 0.125, 0.1421], ["As", 0.885, 0.375, 0.1421], ["As", 0.6151, 0.625, 0.1421], ["As", 0.885, 0.875, 0.1421], ["Ga", 0.0017, 0.998, 0.0972], ["In", 0.2543, 0.2466, 0.0942], ["Ga", 0.0044, 0.4978, 0.0959], ["In", 0.251, 0.7487, 0.0918], ["Ga", 0.4924, 0.005, 0.0946], ["In", 0.7487, 0.2553, 0.0944], ["Ga", 0.5009, 0.5021, 0.0916], ["In", 0.7465, 0.7546, 0.094], ["As", 0.1267, 0.3798, 0.0465], ["As", 0.3831, 0.125, 0.0437], ["As", 0.1183, 0.8872, 0.0499], ["As", 0.3787, 0.6154, 0.0378], ["As", 0.6255, 0.3839, 0.0438], ["As", 0.8846, 0.1239, 0.0472], ["As", 0.6038, 0.8797, 0.0462], ["As", 0.8862, 0.6199, 0.0524], ["Ga", 0.0166, 0.2433, 0.0058], ["In", 0.2362, 0.012, 0.9919], ["Ga", 0.0026, 0.7452, 0.01], ["In", 0.2726, 0.4581, 0.9866], ["Ga", 0.5048, 0.2569, 0.0002], ["In", 0.7062, 0.0467, 0.0061], ["Ga", 0.5141, 0.7297, 0.9955], ["In", 0.754, 0.5238, 0.9964], ["O", 0.4999, 0.0876, 0.7737], ["Hf", 0.5658, 0.5104, 0.5608], ["Y", 0.9694, 0.9833, 0.9454], ["Y", 0.5897, 0.8441, 0.5571], ["O", 0.1487, 0.8564, 0.8011], ["O", 0.7212, 0.5567, 0.5915], ["O", 0.0131, 0.845, 0.8845], ["Hf", 0.3205, 0.8279, 0.8013], ["Hf", 0.887, 0.3932, 0.9071], ["O", 0.6217, 0.8325, 0.7823], ["O", 0.31, 0.2494, 0.68], ["O", 0.8178, 0.3059, 0.7956], ["O", 0.1393, 0.7746, 0.6014], ["O", 0.9201, 0.5886, 0.5586], ["Hf", 0.6863, 0.4091, 0.8394], ["Y", 0.6827, 0.2305, 0.7499], ["Hf", 0.6224, 0.22, 0.5624], ["O", 0.842, 0.7489, 0.8062], ["O", 0.272, 0.229, 0.8639], ["Hf", 0.3645, 0.9026, 0.6805], ["O", 0.8713, 0.9769, 0.6467], ["O", 0.7457, 0.3263, 0.6128], ["Y", 0.9527, 0.45, 0.7837], ["O", 0.0794, 0.6162, 0.8885], ["O", 0.4256, 0.4935, 0.5136], ["O", 0.1298, 0.9077, 0.9526], ["O", 0.9374, 0.858, 0.5835], ["O", 0.0815, 0.1328, 0.8139], ["Y", 0.5564, 0.6979, 0.6494], ["Y", 0.4426, 0.326, 0.6408], ["O", 0.8429, 0.4916, 0.8485], ["Y", 0.9922, 0.7876, 0.7657], ["O", 0.5098, 0.2961, 0.716], ["Hf", 0.8427, 0.9949, 0.7097], ["O", 0.309, 0.9668, 0.8458], ["Y", 0.2478, 0.6358, 0.7102], ["Hf", 0.6459, 0.1215, 0.9045], ["O", 0.6763, 0.0559, 0.6923], ["O", 0.0194, 0.0846, 0.8909], ["O", 0.3646, 0.4768, 0.8351], ["O", 0.6311, 0.5598, 0.8017], ["O", 0.0157, 0.9473, 0.7176], ["O", 0.8815, 0.5801, 0.7391], ["O", 0.8702, 0.48, 0.6483], ["Hf", 0.8461, 0.4303, 0.5712], ["O", 0.7318, 0.0349, 0.7668], ["O", 0.2319, 0.4066, 0.9246], ["Y", 0.4105, 0.3757, 0.8941], ["O", 0.6771, 0.3779, 0.537], ["O", 0.0972, 0.2229, 0.6608], ["O", 0.6767, 0.0098, 0.5874], ["Y", 0.7569, 0.9103, 0.8246], ["Y", 0.1271, 0.2461, 0.9135], ["Hf", 0.1865, 0.3761, 0.6766], ["Hf", 0.9759, 0.5712, 0.6865], ["O", 0.9667, 0.3095, 0.9546], ["O", 0.2834, 0.7597, 0.9031], ["Y", 0.0288, 0.8508, 0.6516], ["O", 0.116, 0.6704, 0.9807], ["O", 0.5778, 0.48, 0.8815], ["Hf", 0.0909, 0.9105, 0.5528], ["O", 0.2098, 0.969, 0.6781], ["Y", 0.9067, 0.2825, 0.6596], ["O", 0.6546, 0.6653, 0.9845], ["Hf", 0.4036, 0.8853, 0.902], ["O", 0.077, 0.7116, 0.7083], ["O", 0.7484, 0.3389, 0.7003], ["O", 0.7516, 0.7836, 0.5335], ["O", 0.9314, 0.1627, 0.6018], ["O", 0.7733, 0.1666, 0.5388], ["O", 0.0291, 0.6163, 0.8049], ["Y", 0.4455, 0.4329, 0.7746], ["O", 0.1334, 0.4046, 0.7988], ["O", 0.9373, 0.6882, 0.6397], ["O", 0.6102, 0.1652, 0.9697], ["O", 0.826, 0.8313, 0.7256], ["O", 0.9016, 0.3881, 0.5089], ["O", 0.9324, 0.1487, 0.7131], ["Hf", 0.703, 0.4591, 0.6589], ["O", 0.5418, 0.4881, 0.6329], ["O", 0.1392, 0.0642, 0.503], ["O", 0.4205, 0.3532, 0.9669], ["O", 0.5386, 0.0016, 0.8812], ["Hf", 0.8274, 0.7164, 0.588], ["O", 0.1077, 0.1382, 0.9749], ["O", 0.3496, 0.9975, 0.942], ["O", 0.2128, 0.1549, 0.7474], ["Y", 0.9118, 0.6659, 0.8624], ["O", 0.2366, 0.2711, 0.5357], ["O", 0.0301, 0.4079, 0.7102], ["O", 0.7581, 0.0758, 0.8601], ["Hf", 0.1029, 0.0928, 0.7051], ["O", 0.4503, 0.9057, 0.6169], ["Hf", 0.3007, 0.4257, 0.5508], ["Y", 0.0915, 0.5744, 0.5886], ["Hf", 0.5788, 0.0165, 0.6412], ["Hf", 0.079, 0.9692, 0.8434], ["O", 0.3032, 0.4598, 0.7159], ["Hf", 0.5802, 0.9578, 0.743], ["Y", 0.1104, 0.2131, 0.5873], ["O", 0.6888, 0.7864, 0.6159], ["O", 0.4495, 0.0528, 0.6895], ["Y", 0.7256, 0.6836, 0.7536], ["O", 0.3551, 0.7326, 0.6647], ["O", 0.4712, 0.3564, 0.5714], ["O", 0.5037, 0.679, 0.5778], ["O", 0.7594, 0.2955, 0.8882], ["O", 0.5876, 0.3296, 0.7981], ["O", 0.6618, 0.6005, 0.6938], ["O", 0.5167, 0.7957, 0.94], ["Hf", 0.1303, 0.7498, 0.9251], ["O", 0.4414, 0.7796, 0.8432], ["O", 0.3636, 0.2656, 0.7873], ["Y", 0.1911, 0.5628, 0.8344], ["O", 0.1389, 0.5402, 0.6583], ["O", 0.5551, 0.8619, 0.6886], ["O", 0.936, 0.9647, 0.8123], ["O", 0.9447, 0.9867, 0.5233], ["O", 0.9036, 0.8108, 0.9685], ["O", 0.1196, 0.0206, 0.5954], ["O", 0.0008, 0.3787, 0.595], ["O", 0.2799, 0.5766, 0.5809], ["Y", 0.4256, 0.1175, 0.8399], ["Y", 0.7245, 0.8059, 0.9455], ["O", 0.0044, 0.3201, 0.8675], ["O", 0.2818, 0.668, 0.7804], ["Y", 0.5729, 0.6585, 0.8576], ["O", 0.2527, 0.3662, 0.6138], ["O", 0.7249, 0.7585, 0.8792], ["O", 0.2292, 0.823, 0.5303], ["O", 0.1409, 0.4898, 0.5244], ["O", 0.5253, 0.2287, 0.8814], ["Y", 0.9019, 0.1739, 0.8368], ["Hf", 0.3907, 0.1807, 0.7295], ["Y", 0.3216, 0.7508, 0.5862], ["O", 0.5436, 0.1745, 0.62], ["Hf", 0.8536, 0.0308, 0.5797], ["O", 0.8344, 0.5316, 0.9372], ["O", 0.3846, 0.8854, 0.7462], ["O", 0.7545, 0.9975, 0.9427], ["Hf", 0.1962, 0.2528, 0.8056], ["O", 0.6209, 0.5952, 0.5011], ["O", 0.5467, 0.1277, 0.5175], ["O", 0.4514, 0.8901, 0.507]]}, "structure_after_r2scan": {"lattice_angstrom": [[11.782, 0.0, 0.0], [0.0, 11.782, 0.0], [0.0, 0.0, 31.091]], "sites_fractional": [["Ga", 0.9971, 0.0284, 0.4732], ["In", 0.2234, 0.2064, 0.4738], ["Ga", 0.0155, 0.4526, 0.4837], ["In", 0.2991, 0.8058, 0.473], ["Ga", 0.498, 0.0116, 0.4778], ["In", 0.7655, 0.2647, 0.482], ["Ga", 0.506, 0.5194, 0.465], ["In", 0.7321, 0.7054, 0.4738], ["As", 0.12, 0.3594, 0.4257], ["As", 0.3835, 0.1205, 0.4263], ["As", 0.1129, 0.8794, 0.4305], ["As", 0.3829, 0.6432, 0.4237], ["As", 0.6157, 0.3683, 0.4282], ["As", 0.8761, 0.1364, 0.4256], ["As", 0.6221, 0.8725, 0.4306], ["As", 0.9019, 0.6108, 0.4338], ["Ga", 0.9984, 0.2494, 0.3775], ["In", 0.2457, 0.9966, 0.3788], ["Ga", 0.0001, 0.7476, 0.3821], ["In", 0.2488, 0.5006, 0.3804], ["Ga", 0.5011, 0.2508, 0.3792], ["In", 0.7489, 0.9967, 0.3801], ["Ga", 0.5071, 0.7589, 0.3782], ["In", 0.7543, 0.4997, 0.382], ["As", 0.1151, 0.125, 0.3316], ["As", 0.385, 0.375, 0.3316], ["As", 0.1151, 0.625, 0.3316], ["As", 0.385, 0.875, 0.3316], ["As", 0.6151, 0.125, 0.3316], ["As", 0.885, 0.375, 0.3316], ["As", 0.6151, 0.625, 0.3316], ["As", 0.885, 0.875, 0.3316], ["Ga", 0.0, 0.0, 0.2842], ["In", 0.25, 0.25, 0.2842], ["Ga", 0.0, 0.5, 0.2842], ["In", 0.25, 0.75, 0.2842], ["Ga", 0.5, 0.0, 0.2842], ["In", 0.75, 0.25, 0.2842], ["Ga", 0.5, 0.5, 0.2842], ["In", 0.75, 0.75, 0.2842], ["As", 0.1151, 0.375, 0.2368], ["As", 0.385, 0.125, 0.2368], ["As", 0.1151, 0.875, 0.2368], ["As", 0.385, 0.625, 0.2368], ["As", 0.6151, 0.375, 0.2368], ["As", 0.885, 0.125, 0.2368], ["As", 0.6151, 0.875, 0.2368], ["As", 0.885, 0.625, 0.2368], ["Ga", 0.0, 0.25, 0.1895], ["In", 0.25, 0.0, 0.1895], ["Ga", 0.0, 0.75, 0.1895], ["In", 0.25, 0.5, 0.1895], ["Ga", 0.5, 0.25, 0.1895], ["In", 0.75, 0.0, 0.1895], ["Ga", 0.5, 0.75, 0.1895], ["In", 0.75, 0.5, 0.1895], ["As", 0.1151, 0.125, 0.1421], ["As", 0.385, 0.375, 0.1421], ["As", 0.1151, 0.625, 0.1421], ["As", 0.385, 0.875, 0.1421], ["As", 0.6151, 0.125, 0.1421], ["As", 0.885, 0.375, 0.1421], ["As", 0.6151, 0.625, 0.1421], ["As", 0.885, 0.875, 0.1421], ["Ga", 0.0012, 0.9981, 0.0967], ["In", 0.2541, 0.2461, 0.0936], ["Ga", 0.0038, 0.497, 0.0959], ["In", 0.2521, 0.7468, 0.0917], ["Ga", 0.4911, 0.0052, 0.0939], ["In", 0.7479, 0.2553, 0.0946], ["Ga", 0.4998, 0.5014, 0.0913], ["In", 0.7454, 0.7548, 0.0937], ["As", 0.1204, 0.3754, 0.0461], ["As", 0.3786, 0.1207, 0.0426], ["As", 0.1159, 0.8824, 0.0498], ["As", 0.3741, 0.6102, 0.0375], ["As", 0.6229, 0.3814, 0.0436], ["As", 0.8793, 0.1195, 0.0474], ["As", 0.6, 0.8766, 0.0457], ["As", 0.883, 0.6168, 0.0527], ["Ga", 0.0103, 0.2372, 0.0055], ["In", 0.2289, 0.0031, 0.9904], ["Ga", 0.9973, 0.7424, 0.0099], ["In", 0.265, 0.4488, 0.9863], ["Ga", 0.5003, 0.2548, 0.0002], ["In", 0.6995, 0.0452, 0.0058], ["Ga", 0.5101, 0.7243, 0.9955], ["In", 0.7514, 0.5206, 0.9962], ["O", 0.4942, 0.0799, 0.7715], ["Hf", 0.555, 0.4997, 0.5603], ["Y", 0.9593, 0.9811, 0.9476], ["Y", 0.5739, 0.8289, 0.5575], ["O", 0.1394, 0.8406, 0.8041], ["O", 0.7087, 0.5425, 0.5914], ["O", 0.998, 0.8306, 0.8842], ["Hf", 0.3119, 0.8134, 0.8019], ["Hf", 0.8719, 0.3797, 0.9069], ["O", 0.6121, 0.8215, 0.7817], ["O", 0.296, 0.2309, 0.6775], ["O", 0.8, 0.2932, 0.7955], ["O", 0.1184, 0.753, 0.6019], ["O", 0.9078, 0.5747, 0.5585], ["Hf", 0.6714, 0.4004, 0.8379], ["Y", 0.6647, 0.2169, 0.7498], ["Hf", 0.6113, 0.2124, 0.5621], ["O", 0.8304, 0.7351, 0.806], ["O", 0.2593, 0.2159, 0.8625], ["Hf", 0.3535, 0.8872, 0.6811], ["O", 0.8591, 0.9645, 0.6468], ["O", 0.7311, 0.3114, 0.611], ["Y", 0.9378, 0.4345, 0.7841], ["O", 0.0724, 0.6067, 0.8875], ["O", 0.4169, 0.4842, 0.5125], ["O", 0.1194, 0.9017, 0.9506], ["O", 0.9178, 0.8398, 0.5857], ["O", 0.0689, 0.1188, 0.8142], ["Y", 0.5408, 0.6805, 0.6504], ["Y", 0.4296, 0.3131, 0.6401], ["O", 0.8315, 0.4772, 0.849], ["Y", 0.9812, 0.775, 0.7665], ["O", 0.4926, 0.2837, 0.7145], ["Hf", 0.8323, 0.9829, 0.7101], ["O", 0.3099, 0.9552, 0.8442], ["Y", 0.2317, 0.6188, 0.7097], ["Hf", 0.6382, 0.1167, 0.9037], ["O", 0.664, 0.0378, 0.6912], ["O", 0.0048, 0.073, 0.8906], ["O", 0.3484, 0.4595, 0.8344], ["O", 0.629, 0.5512, 0.804], ["O", 0.0062, 0.9332, 0.7175], ["O", 0.8645, 0.559, 0.7389], ["O", 0.8576, 0.4608, 0.6471], ["Hf", 0.8334, 0.4162, 0.5696], ["O", 0.7233, 0.0233, 0.7657], ["O", 0.2213, 0.3914, 0.9252], ["Y", 0.3986, 0.3647, 0.8939], ["O", 0.6678, 0.3691, 0.5353], ["O", 0.0853, 0.2064, 0.6561], ["O", 0.6646, 0.9923, 0.5871], ["Y", 0.7449, 0.897, 0.8246], ["Y", 0.1153, 0.2352, 0.912], ["Hf", 0.1726, 0.3582, 0.674], ["Hf", 0.9604, 0.5517, 0.6868], ["O", 0.9545, 0.2987, 0.9545], ["O", 0.2745, 0.7555, 0.9017], ["Y", 0.0076, 0.8296, 0.654], ["O", 0.1073, 0.6667, 0.9796], ["O", 0.5645, 0.4689, 0.8815], ["Hf", 0.0712, 0.878, 0.5553], ["O", 0.199, 0.9522, 0.6765], ["Y", 0.8945, 0.2644, 0.657], ["O", 0.6507, 0.6607, 0.9846], ["Hf", 0.3986, 0.8782, 0.9005], ["O", 0.0605, 0.6934, 0.7087], ["O", 0.7334, 0.3189, 0.6986], ["O", 0.7385, 0.7734, 0.5348], ["O", 0.9172, 0.1445, 0.5992], ["O", 0.7606, 0.1546, 0.5373], ["O", 0.0154, 0.6014, 0.8041], ["Y", 0.4244, 0.4185, 0.7731], ["O", 0.1195, 0.3888, 0.7978], ["O", 0.9133, 0.6714, 0.6421], ["O", 0.6041, 0.1625, 0.9692], ["O", 0.8192, 0.8171, 0.7249], ["O", 0.8899, 0.3784, 0.507], ["O", 0.9242, 0.1341, 0.7111], ["Hf", 0.6908, 0.4431, 0.6589], ["O", 0.5303, 0.4754, 0.6326], ["O", 0.1006, 0.1098, 0.5041], ["O", 0.4147, 0.351, 0.9674], ["O", 0.5318, 0.9934, 0.8805], ["Hf", 0.8098, 0.6986, 0.5891], ["O", 0.0991, 0.1308, 0.9743], ["O", 0.3424, 0.9887, 0.9409], ["O", 0.1964, 0.1421, 0.7452], ["Y", 0.9014, 0.6523, 0.8627], ["O", 0.2385, 0.2614, 0.5361], ["O", 0.0164, 0.3889, 0.7087], ["O", 0.7469, 0.064, 0.859], ["Hf", 0.0926, 0.078, 0.7013], ["O", 0.4383, 0.8914, 0.6168], ["Hf", 0.2926, 0.4162, 0.5502], ["Y", 0.0787, 0.5527, 0.5882], ["Hf", 0.5647, 0.0039, 0.6401], ["Hf", 0.0627, 0.9557, 0.8437], ["O", 0.2878, 0.4425, 0.7147], ["Hf", 0.5699, 0.9451, 0.7419], ["Y", 0.0931, 0.1909, 0.5794], ["O", 0.672, 0.7689, 0.6165], ["O", 0.4373, 0.0378, 0.6889], ["Y", 0.715, 0.6713, 0.7533], ["O", 0.3401, 0.7175, 0.665], ["O", 0.4636, 0.3467, 0.5707], ["O", 0.488, 0.6659, 0.5781], ["O", 0.744, 0.2812, 0.8887], ["O", 0.5705, 0.3219, 0.7969], ["O", 0.6465, 0.5821, 0.6949], ["O", 0.5107, 0.7851, 0.9389], ["Hf", 0.1214, 0.7428, 0.9235], ["O", 0.4347, 0.7641, 0.843], ["O", 0.3493, 0.2491, 0.7856], ["Y", 0.1781, 0.5497, 0.8328], ["O", 0.1226, 0.5242, 0.6579], ["O", 0.5402, 0.8444, 0.6892], ["O", 0.924, 0.95, 0.811], ["O", 0.9362, 0.9627, 0.5225], ["O", 0.8931, 0.8106, 0.9713], ["O", 0.1063, 0.0001, 0.5916], ["O", 0.9872, 0.3612, 0.5923], ["O", 0.2649, 0.5675, 0.5796], ["Y", 0.4176, 0.1092, 0.8381], ["Y", 0.7176, 0.803, 0.9458], ["O", 0.9888, 0.3078, 0.8672], ["O", 0.272, 0.6533, 0.7792], ["Y", 0.5676, 0.6486, 0.8599], ["O", 0.2468, 0.3616, 0.6135], ["O", 0.7194, 0.7503, 0.8802], ["O", 0.2164, 0.8099, 0.5308], ["O", 0.1294, 0.4744, 0.5239], ["O", 0.5135, 0.2197, 0.8809], ["Y", 0.8886, 0.1614, 0.8358], ["Hf", 0.3763, 0.1661, 0.7277], ["Y", 0.3062, 0.738, 0.5879], ["O", 0.531, 0.1612, 0.6189], ["Hf", 0.8396, 0.0114, 0.579], ["O", 0.8269, 0.5231, 0.9361], ["O", 0.3722, 0.8751, 0.747], ["O", 0.7479, 0.9948, 0.943], ["Hf", 0.1829, 0.2375, 0.8041], ["O", 0.6106, 0.5904, 0.5012], ["O", 0.5359, 0.1203, 0.5171], ["O", 0.4398, 0.8834, 0.5064]]}, "definitions": "The barrier for holes is the channel's valence edge less the insulator's, and that for electrons is the insulator's conduction edge less the channel's. By our own rule, the glass's valence edge passes over one filled level for every 20 anions, which in oxides usually puts it 0.2 to 0.7 eV under the highest, and with nitrogen can put it further. Its conduction edge passes over up to as many empty levels that are spread over fewer than ten atoms.", "run_times": ["r²SCAN and HSE06 on the channel's crystal in our DFT code (8 atoms): 279 s on 16 vCPUs (AMD EPYC).", "melt, quench and vibrations of the glass with PET-MAD, 6 runs (99 atoms): 831 to 927 s each on 4 vCPUs (Intel Xeon).", "r²SCAN relaxation of the glass in our DFT code, 6 runs (99 atoms): 112 to 301 s each on 16 vCPUs (AMD EPYC, Intel Xeon).", "levels of the glass in our DFT code, once with HSE06 and twice with dielectric-dependent PBE0, 6 runs (99 atoms): 342 to 863 s each on 16 vCPUs (AMD EPYC, Intel Xeon).", "melt and quench of the insulator on the channel with PET-MAD, 10 runs (232 atoms): 540 to 1,072 s each on 16 vCPUs (AMD EPYC, Intel Xeon).", "r²SCAN relaxation of the stack in our DFT code, 10 runs (232 atoms): 358 to 1,232 s each on 16 vCPUs (AMD EPYC, Intel Xeon)."]}